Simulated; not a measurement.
{"formula": "BiMg2O2(AsO4)", "space_group": "Cmcm", "property": "phonon spectrum", "method": {"name": "harmonic phonons by finite displacements in r²SCAN", "program": "Our DFT code for the forces and phonopy 4.13 for the interpolation, with our own scripts for the force constants and sums", "known_error": "In our tests of r²SCAN, 11 of 136 crystals with a measured structure had an imaginary mode, and in 7 crystals whose lowest mode was at 20i to 73i cm⁻¹, VASP's lay within 9 cm⁻¹ of it."}, "notes": ["The force constants are from frozen waves at 6 distinct wavevectors, on a superlattice that is at least 10 Å across.", "The LO–TO splitting is from Born charges and ε∞ found by perturbation theory in our DFT code with r²SCAN.", "The optical frequencies at Γ are without the shift of the longitudinal modes.", "The zone's boundary is listed only where a wave doubles the cell.", "The dispersion's lines are in the reciprocal axes of the conventional cell, and run from Γ up to the wave that doubles the primitive cell. A point with * is interpolated, which is least sure for the lowest branches, and can make a real mode imaginary. At ζ = 0 the longitudinal modes have their shift for that direction.", "A negative frequency is an imaginary one.", "Wavevectors q are in the reciprocal axes of the conventional cell. After ≡ comes the shortest equivalent one.", "The vibrations are calculated without spin–orbit coupling, which can shift them with such heavy atoms.", "The remaining notes are on the crystal's structure and ground state.", "With spin–orbit coupling a gap in r²SCAN is usually too narrow, so it needn't be nearer the real one than the gap without."], "caution": "Some of these results are doubtful; see the notes after them.", "values": {"has_imaginary_modes": true, "most_imaginary_frequency_cm-1": -59, "most_imaginary_at": "q = (1, 0, 0) ≡ (0, 1, 0)", "highest_frequency_cm-1": 972, "optical_frequencies_at_gamma_cm-1": [-33, 27, 45, 82, 85, 88, 110, 138, 145, 145, 146, 153, 168, 171, 178, 241, 253, 259, 277, 284, 303, 308, 318, 328, 334, 334, 334, 338, 350, 358, 377, 384, 385, 386, 389, 393, 408, 416, 422, 440, 447, 449, 478, 509, 520, 539, 550, 562, 594, 783, 804, 857, 866, 919, 926, 934, 942], "highest_longitudinal_frequency_at_gamma_cm-1": 965, "frequencies_at_zone_boundary_cm-1": {"q = (1, 0, 0) ≡ (0, 1, 0)": [-59, 37, 59, 61, 68, 72, 81, 84, 113, 124, 135, 136, 139, 146, 156, 156, 181, 195, 217, 235, 247, 257, 275, 308, 308, 319, 322, 338, 342, 357, 359, 364, 375, 376, 388, 389, 397, 399, 406, 412, 419, 439, 440, 440, 446, 478, 486, 549, 550, 557, 568, 600, 783, 804, 855, 877, 917, 925, 937, 972], "q = (1/2, 1/2, 1/2)": [-35, -35, 66, 66, 71, 71, 108, 108, 125, 125, 146, 146, 171, 171, 186, 186, 232, 232, 253, 253, 270, 270, 287, 287, 303, 303, 320, 320, 352, 352, 360, 360, 375, 375, 393, 393, 415, 415, 427, 427, 436, 436, 465, 465, 498, 498, 503, 503, 524, 524, 556, 556, 820, 820, 865, 865, 929, 929, 938, 938], "q = (0, 0, 1/2)": [-32, -32, 62, 62, 66, 66, 111, 111, 137, 137, 149, 149, 159, 159, 191, 191, 234, 234, 248, 248, 262, 262, 274, 274, 289, 289, 323, 323, 360, 360, 360, 360, 383, 383, 401, 401, 408, 408, 419, 419, 447, 447, 466, 466, 487, 487, 511, 511, 520, 520, 565, 565, 822, 822, 876, 876, 926, 926, 930, 930], "q = (1, 0, 1/2) ≡ (0, 1, 1/2)": [21, 21, 56, 56, 61, 61, 124, 124, 128, 128, 136, 136, 146, 146, 178, 178, 232, 232, 269, 269, 272, 272, 305, 305, 310, 310, 319, 319, 334, 334, 363, 363, 383, 383, 391, 391, 401, 401, 419, 419, 459, 459, 462, 462, 482, 482, 510, 510, 523, 523, 558, 558, 817, 817, 870, 870, 926, 926, 940, 940], "q = (1/2, 1/2, 0)": [21, 29, 43, 64, 65, 77, 79, 83, 86, 116, 123, 124, 139, 143, 171, 177, 183, 193, 217, 235, 277, 279, 281, 295, 301, 318, 318, 328, 339, 341, 363, 366, 367, 378, 378, 384, 398, 402, 403, 405, 406, 412, 429, 439, 481, 493, 516, 544, 546, 549, 577, 600, 783, 804, 859, 870, 927, 933, 939, 957]}, "dispersion_cm-1": {"(ζ, 0, 0)": {"ζ = 0": [-33, 0, 0, 0, 45, 71, 82, 85, 88, 110, 138, 145, 145, 146, 153, 168, 173, 178, 241, 253, 259, 277, 284, 303, 308, 318, 328, 334, 334, 334, 338, 350, 358, 377, 384, 386, 386, 389, 393, 408, 416, 440, 447, 449, 478, 497, 509, 539, 550, 562, 585, 594, 783, 804, 857, 866, 926, 934, 942, 959], "ζ = 1/2*": [-26, 24, 53, 59, 64, 78, 81, 82, 88, 103, 118, 141, 144, 149, 161, 172, 187, 204, 212, 234, 265, 275, 286, 301, 309, 312, 324, 325, 340, 343, 363, 366, 367, 373, 378, 390, 391, 398, 401, 406, 411, 414, 428, 439, 482, 493, 516, 540, 545, 555, 580, 599, 783, 804, 856, 871, 928, 932, 937, 960], "ζ = 1": [-59, 37, 59, 61, 68, 72, 81, 84, 113, 124, 135, 136, 139, 146, 156, 156, 181, 195, 217, 235, 247, 257, 275, 308, 308, 319, 322, 338, 342, 357, 359, 364, 375, 376, 388, 389, 397, 399, 406, 412, 419, 439, 440, 440, 446, 478, 486, 549, 550, 557, 568, 600, 783, 804, 855, 877, 917, 925, 937, 972]}, "(0, ζ, 0)": {"ζ = 0": [-33, 0, 0, 0, 27, 45, 82, 85, 88, 117, 138, 145, 145, 146, 153, 168, 171, 178, 241, 253, 259, 278, 284, 303, 308, 318, 328, 334, 334, 338, 350, 358, 375, 381, 385, 386, 389, 393, 408, 416, 420, 422, 440, 447, 449, 478, 520, 539, 550, 561, 562, 599, 783, 804, 866, 874, 919, 926, 934, 965], "ζ = 1/2*": [-51, 25, 33, 55, 59, 59, 75, 91, 95, 123, 131, 147, 150, 152, 155, 164, 164, 169, 237, 239, 263, 273, 285, 298, 304, 316, 316, 334, 336, 359, 359, 368, 374, 376, 379, 387, 395, 397, 405, 414, 421, 427, 440, 444, 448, 478, 503, 544, 552, 559, 565, 600, 783, 804, 860, 876, 918, 925, 936, 968], "ζ = 1": [-59, 37, 59, 61, 68, 72, 81, 84, 113, 124, 135, 136, 139, 146, 156, 156, 181, 195, 217, 235, 247, 257, 275, 308, 308, 319, 322, 338, 342, 357, 359, 364, 375, 376, 388, 389, 397, 399, 406, 412, 419, 439, 440, 440, 446, 478, 486, 549, 550, 557, 568, 600, 783, 804, 855, 877, 917, 925, 937, 972]}, "(0, 0, ζ)": {"ζ = 0": [-33, 0, 0, 0, 27, 67, 84, 85, 88, 110, 138, 145, 145, 146, 153, 168, 171, 178, 241, 253, 259, 277, 284, 308, 318, 328, 334, 334, 334, 338, 350, 358, 377, 382, 384, 385, 386, 389, 393, 408, 422, 440, 447, 449, 478, 509, 520, 520, 539, 550, 562, 594, 804, 845, 857, 866, 919, 926, 934, 942], "ζ = 1/4*": [-35, -18, 33, 41, 67, 78, 92, 108, 135, 139, 142, 149, 154, 160, 163, 176, 177, 187, 247, 259, 262, 268, 284, 286, 313, 314, 318, 332, 346, 347, 354, 370, 376, 389, 392, 393, 394, 400, 408, 408, 426, 438, 452, 461, 479, 503, 514, 529, 533, 536, 548, 586, 811, 835, 865, 874, 921, 927, 932, 938], "ζ = 7/24*": [-35, -22, 39, 47, 69, 76, 97, 109, 136, 139, 147, 151, 157, 159, 168, 184, 187, 193, 244, 260, 263, 265, 279, 286, 311, 313, 315, 328, 346, 350, 355, 373, 374, 390, 392, 397, 400, 402, 409, 411, 431, 436, 455, 465, 477, 503, 512, 526, 528, 541, 544, 583, 812, 833, 867, 875, 921, 927, 931, 936], "ζ = 1/2": [-32, -32, 62, 62, 66, 66, 111, 111, 137, 137, 149, 149, 159, 159, 191, 191, 234, 234, 248, 248, 262, 262, 274, 274, 289, 289, 323, 323, 360, 360, 360, 360, 383, 383, 401, 401, 408, 408, 419, 419, 447, 447, 466, 466, 487, 487, 511, 511, 520, 520, 565, 565, 822, 822, 876, 876, 926, 926, 930, 930]}}, "density_of_states": {"bin_width_cm-1": 50, "percent_of_modes": [2, 7, 10, 7, 3, 8, 9, 12, 10, 5, 7, 3, 0, 0, 0, 1, 3, 3, 6, 1], "percent_imaginary": 2.1}, "mean_frequency_cm-1": null, "zero_point_energy_meV_per_atom": null, "vibrational_entropy_J_per_K_mol_atoms": null, "isochoric_heat_capacity_J_per_K_mol_atoms": null}, "structure": {"cell": {"a": 7.895, "b": 12.276, "c": 5.4}, "sites": [["Bi", "4c", 0, 0.093, 0.25], ["Mg", "8g", 0.1951, 0.4081, 0.25], ["As", "4c", 0, 0.6982, 0.25], ["O", "8e", 0.1696, 0, 0], ["O", "8f", 0, 0.3825, 0.0051], ["O", "8g", 0.1759, 0.7729, 0.25]], "relaxed_in": "r²SCAN", "starting_structure": "a calculated one from the Materials Project"}, "ground_state": {"method": "r²SCAN", "program": "our DFT code", "energy_above_hull_meV_per_atom": 12, "magnetic_order": "none"}, "notes_on_the_results": {"notes": ["There are imaginary modes at 4 of the 6 wavevectors that were calculated. The lowest calculated mode is 59i cm⁻¹ at the zone-boundary point q = (1, 0, 0) ≡ (0, 1, 0). It has 61% of its kinetic energy on O, 19% on As and 17% on Bi. O moves furthest. So the crystal would distort at 0 K, unless zero-point motion prevents it. Heat can make such a structure stable, which harmonic phonons can't show.", "The sums over the modes don't count as values, since they need every mode to be real. With every imaginary mode, which is 2.1% of all, taken as a real one of the same size, the sums over the zone give a mean frequency of 377 cm⁻¹, a zero-point energy of 70.1 meV per atom, and at 298 K an entropy of 20.7 and a heat capacity of 18.6 J/(K·mol of atoms). The lowest gap in the spectrum runs from 600 to 783 cm⁻¹.", "The remaining notes are on the crystal's structure and ground state.", "Without spin–orbit coupling, a wide gap in r²SCAN of an oxide of Bi is typically within about 10% of the measured edge of absorption."]}, "run_times": {"this_property": ["Our DFT code, r²SCAN single point (20 atoms, 64 k-points): 25 s on 4 vCPUs (AMD EPYC).", "Our DFT code, r²SCAN single point, 81 runs: from 8 s (20 atoms, 64 k-points) to 34 s (40 atoms, 32 k-points) on 16 vCPUs (AMD EPYC), summing to 28 min.", "Our DFT code, r²SCAN DFPT permittivity and Born charges with their ground state (20 atoms, 48 k-points, further k-points of its own for the field's response): 12 s on 16 vCPUs (AMD EPYC).", "phonopy, phonon spectrum and thermal properties from given force constants (20 atoms): 5 s on 4 vCPUs (AMD EPYC).", "phonopy, phonon density of states from given force constants (20 atoms): 3 s on 4 vCPUs (AMD EPYC).", "phonopy, phonon dispersion from given force constants (20 atoms): 2 s on 4 vCPUs (AMD EPYC).", "Together these used 7.6 vCPU-hours."]}}